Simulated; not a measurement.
{"formula": "C9H7BN10", "space_group": "P-1", "property": "electric field gradients and quadrupole couplings", "method": {"name": "r²SCAN+rVV10", "program": "dft", "known_error": "In our tests on 74 crystals, 83 quadrupole couplings of various elements lay typically 10% from the measured ones, and within 25% four times in five, though small ones can be far off."}, "notes": ["The gradients are for atoms at rest. Vzz is the tensor's principal value of largest size. A coupling is the size of eQVzz/h, for the isotope's tabulated quadrupole moment Q (Stone, IAEA, INDC(NDS)-0833, 2021). A site's number counts its element's sites in the structure's order.", "Our tests had no ²H, and no ¹⁴N in a molecule. Where water or a CH₃, NH₃ or NH₄ group turns, a measured coupling is an average, and can be far smaller.", "The remaining notes are on the crystal's structure and ground state.", "In a crystal of molecules, the gap in r²SCAN+rVV10 was typically 35 to 45% narrower than by G₀W₀ in our tests."], "caution": "Some of these results are doubtful; see the notes after them.", "values": {"sites": {"C1": {"Vzz_1e21_V_per_m2": 3.19, "asymmetry": 0.14}, "C2": {"Vzz_1e21_V_per_m2": 3.45, "asymmetry": 0.07}, "C3": {"Vzz_1e21_V_per_m2": 3.03, "asymmetry": 0.32}, "C4": {"Vzz_1e21_V_per_m2": 2.64, "asymmetry": 0.42}, "C5": {"Vzz_1e21_V_per_m2": 2.66, "asymmetry": 0.28}, "C6": {"Vzz_1e21_V_per_m2": -2.81, "asymmetry": 0.36}, "C7": {"Vzz_1e21_V_per_m2": 4.43, "asymmetry": 0.14}, "C8": {"Vzz_1e21_V_per_m2": 2.9, "asymmetry": 0.24}, "C9": {"Vzz_1e21_V_per_m2": 3.86, "asymmetry": 0.97}, "H1": {"Vzz_1e21_V_per_m2": 2.8, "asymmetry": 0.06, "isotope": "2H", "quadrupole_coupling_size_MHz": 0.194, "highest_NQR_line_MHz": 0.148}, "H2": {"Vzz_1e21_V_per_m2": 2.9, "asymmetry": 0.07, "isotope": "2H", "quadrupole_coupling_size_MHz": 0.201, "highest_NQR_line_MHz": 0.154}, "H3": {"Vzz_1e21_V_per_m2": 2.88, "asymmetry": 0.06, "isotope": "2H", "quadrupole_coupling_size_MHz": 0.199, "highest_NQR_line_MHz": 0.152}, "H4": {"Vzz_1e21_V_per_m2": 2.9, "asymmetry": 0.09, "isotope": "2H", "quadrupole_coupling_size_MHz": 0.2, "highest_NQR_line_MHz": 0.155}, "H5": {"Vzz_1e21_V_per_m2": 2.81, "asymmetry": 0.04, "isotope": "2H", "quadrupole_coupling_size_MHz": 0.194, "highest_NQR_line_MHz": 0.147}, "H6": {"Vzz_1e21_V_per_m2": 2.87, "asymmetry": 0.06, "isotope": "2H", "quadrupole_coupling_size_MHz": 0.198, "highest_NQR_line_MHz": 0.152}, "H7": {"Vzz_1e21_V_per_m2": 2.73, "asymmetry": 0.06, "isotope": "2H", "quadrupole_coupling_size_MHz": 0.189, "highest_NQR_line_MHz": 0.145}, "B": {"Vzz_1e21_V_per_m2": 0.42, "asymmetry": 0.79, "Vzz_axis": "at 57° to its shortest bond (to N)", "isotope": "11B", "quadrupole_coupling_size_MHz": 0.416, "highest_NQR_line_MHz": 0.229}, "N1": {"Vzz_1e21_V_per_m2": 8.88, "asymmetry": 0.17, "isotope": "14N", "quadrupole_coupling_size_MHz": 4.39, "highest_NQR_line_MHz": 3.48}, "N2": {"Vzz_1e21_V_per_m2": -1.25, "asymmetry": 0.85, "isotope": "14N", "quadrupole_coupling_size_MHz": 0.617, "highest_NQR_line_MHz": 0.594}, "N3": {"Vzz_1e21_V_per_m2": 2.87, "asymmetry": 0.67, "isotope": "14N", "quadrupole_coupling_size_MHz": 1.42, "highest_NQR_line_MHz": 1.3}, "N4": {"Vzz_1e21_V_per_m2": 2.62, "asymmetry": 0.49, "isotope": "14N", "quadrupole_coupling_size_MHz": 1.29, "highest_NQR_line_MHz": 1.13}, "N5": {"Vzz_1e21_V_per_m2": -1.25, "asymmetry": 0.75, "isotope": "14N", "quadrupole_coupling_size_MHz": 0.62, "highest_NQR_line_MHz": 0.58}, "N6": {"Vzz_1e21_V_per_m2": 9.0, "asymmetry": 0.18, "isotope": "14N", "quadrupole_coupling_size_MHz": 4.45, "highest_NQR_line_MHz": 3.53}, "N7": {"Vzz_1e21_V_per_m2": 2.74, "asymmetry": 0.64, "isotope": "14N", "quadrupole_coupling_size_MHz": 1.35, "highest_NQR_line_MHz": 1.23}, "N8": {"Vzz_1e21_V_per_m2": 2.82, "asymmetry": 0.55, "isotope": "14N", "quadrupole_coupling_size_MHz": 1.39, "highest_NQR_line_MHz": 1.24}, "N9": {"Vzz_1e21_V_per_m2": -1.3, "asymmetry": 0.91, "isotope": "14N", "quadrupole_coupling_size_MHz": 0.64, "highest_NQR_line_MHz": 0.626}, "N10": {"Vzz_1e21_V_per_m2": 8.72, "asymmetry": 0.17, "isotope": "14N", "quadrupole_coupling_size_MHz": 4.31, "highest_NQR_line_MHz": 3.42}}}, "structure": {"cell": {"a": 7.05, "b": 8.084, "c": 11.448, "alpha": 104.58, "beta": 96.15, "gamma": 112.56}, "sites": [["C", "2i", 0.2218, 0.4037, 0.1055], ["C", "2i", 0.2286, 0.2269, 0.0677], ["C", "2i", 0.2326, 0.5018, 0.0228], ["C", "2i", 0.2432, 0.1487, 0.9494], ["C", "2i", 0.2467, 0.4264, 0.9003], ["C", "2i", 0.2507, 0.246, 0.8626], ["C", "2i", 0.2549, 0.5254, 0.8148], ["C", "2i", 0.2694, 0.4484, 0.6968], ["C", "2i", 0.2715, 0.2713, 0.664], ["H", "2i", 0.2098, 0.4624, 0.1991], ["H", "2i", 0.223, 0.1496, 0.1329], ["H", "2i", 0.2274, 0.6381, 0.0488], ["H", "2i", 0.2479, 0.0127, 0.9234], ["H", "2i", 0.2507, 0.6622, 0.8427], ["H", "2i", 0.2805, 0.5208, 0.6284], ["H", "2i", 0.2825, 0.2061, 0.5719], ["B", "2i", 0.2535, 0.9643, 0.6919], ["N", "2i", 0.0606, 0.8153, 0.7137], ["N", "2i", 0.1169, 0.2248, 0.3396], ["N", "2i", 0.2095, 0.8654, 0.2435], ["N", "2i", 0.2463, 0.6478, 0.4277], ["N", "2i", 0.2508, 0.7819, 0.4927], ["N", "2i", 0.2547, 0.9296, 0.5542], ["N", "2i", 0.2602, 0.1713, 0.7418], ["N", "2i", 0.2899, 0.2739, 0.3835], ["N", "2i", 0.3806, 0.9485, 0.2417], ["N", "2i", 0.4432, 0.9573, 0.7664]], "relaxed_in": "r²SCAN+rVV10", "starting_structure": "a measured one from the Crystallography Open Database"}, "ground_state": {"method": "r²SCAN+rVV10", "program": "dft", "energy_above_hull_meV_per_atom": 383, "magnetic_order": "none"}, "notes_on_the_results": {"notes": ["By Löwdin's projections, B's p orbital along the axis of Vzz holds 0.63 electrons, and the two across it 0.64 each on average. These counts move charge from anions to cations, so they compare only between sites with like neighbours, and to about 0.03 electron. In our tests an imbalance of under 0.2 electron followed the gradient poorly.", "Where the asymmetry is near 1, Vzz's sign and axis say little.", "The remaining notes are on the crystal's structure and ground state.", "Its volume ends 5% smaller than in the measured structure from which it began. The calculation leaves out thermal and zero-point expansion."]}, "run_times": {"this_property": ["r²SCAN+rVV10 single point with electric field gradients (54 atoms, 90 k-points): 28 s on 16 vCPUs (AMD EPYC).", "r²SCAN+rVV10 single point (54 atoms, 90 k-points): 64 s on 16 vCPUs (Intel Xeon).", "Together these used 25 vCPU-minutes."]}}